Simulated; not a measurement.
{"title": "Co-reactant's ligand exchange, on hydroxylated monoclinic HfO₂(-111), with 2.3 terminal OH and 2.3 bridging OH per nm²: first GaEt₃ binds at O–H and loses Et as C₂H₆; and in this step H₂O replaces the grafted group's Et with OH, releasing C₂H₆", "sort": "co-reactant's ligand exchange", "process": "Steps of this sort occur in a co-reactant's half-cycle of atomic layer deposition. These molecules and this surface are one of many combinations that were calculated for comparison, and need not be a working process.", "equation": "O–GaEt₂* + H₂O → O–GaEt(OH)* + C₂H₆", "notation": "A star marks what is bound to the surface. The atoms before a grafted atom count the surface's hydrogens that its ligands have taken, and it may be bonded to more. Et is ethyl.", "surface": "hydroxylated monoclinic HfO₂(-111), with 2.3 terminal OH and 2.3 bridging OH per nm², carrying the product of O–H* + GaEt₃ → O–GaEt₂* + C₂H₆. Its Ga atom is bonded to one O and one OH of the face's own", "molecules": ["GaEt₃, triethylgallium (TEGa)", "H₂O, water", "C₂H₆, ethane"], "series": [{"series": "on several surfaces: first GaEt₃ binds at X–H and loses Et as C₂H₆; and in this step H₂O replaces the grafted group's Et with OH, releasing C₂H₆", "what_changes": "the surface", "here": "hydroxylated monoclinic HfO₂(-111), with 2.3 terminal OH and 2.3 bridging OH per nm²"}, {"series": "on hydroxylated monoclinic HfO₂(-111), with 2.3 terminal OH and 2.3 bridging OH per nm²: first MEt₃ binds at O–H and loses Et as C₂H₆; and in this step H₂O replaces the grafted group's Et with OH, releasing C₂H₆", "what_changes": "the central atom M", "here": "Ga"}, {"series": "on hydroxylated monoclinic HfO₂(-111), with 2.3 terminal OH and 2.3 bridging OH per nm²: first GaL₃ binds at O–H and loses L as HL; and in this step H₂O replaces the grafted group's L with OH, releasing HL", "what_changes": "the ligand L", "here": "Et"}], "method": {"slab": "The slab was cut from the bulk crystal, with 3 trilayers, of which the lowest is held. Water was split on it, at places that were sought with the learned potential PET-MAD and ranked in r²SCAN+rVV10. Its back has the same ending, which is held too. The cell has r²SCAN+rVV10's own lattice constants. A terminal OH can lean over to bridge two Hf at almost no change of energy, so an adsorbate can move it. On the like face of ZrO₂ every OH is bridging. For this record DFT relaxed all but the 45 held atoms of the slab's 140 (GaHf₃₆C₄H₂₁O₇₈), in a periodic cell of 11.87 by 12.09 Å at 114° (1.31 nm²) that is 27.5 Å high.", "dft": "Plane-wave PAW DFT in our DFT code, with a cutoff of 540 eV (around which the plane waves fade out), the Γ point alone, Gaussian smearing of 0.01 eV and a dipole correction. Each gas is one molecule in a box, at the same cutoff. Structures were converged on r²SCAN+rVV10's own forces, to 0.03 eV/Å unless a doubt says otherwise, by our optimiser, in which a learned potential only chooses the next point. Each energy is then a single point with a search for lower electronic states, magnetic ones included. The values in HSE06-D3(BJ), rev-vdW-DF2, RPBE and ωB97M-V are such single points on r²SCAN+rVV10's structures, and not those methods' own minima or saddles. RPBE has no dispersion term, so can put a state that dispersion binds, as it does a large adsorbed molecule, far too high.", "search": "Paths were searched with the potential PET-MAD (PET-MAD-S 1.6, learned from r²SCAN without spin), with D3(BJ) added. From 4 choices of reacting atoms it relaxed 305 poses with the bonds half made, tried to climb from 38 of them to saddles, and drove the bonds from 20 other starts, and found 52 paths, repeats included. The choices were of these sorts: at the grafted Ga, with the molecule's hydrogen going straight to the Et; at the grafted Ga, with the molecule's proton passed on by an OH bonded to one Ga and one Hf. A second learned potential made 170 further searches for saddles and relaxed 200 poses of the adsorbed gas. The path that is given began as the second potential's proposal. 6 of the lowest paths were then tried in DFT. The record gives one that runs downhill from the gas if there is one, and otherwise the lowest, preferring those without side reactions. Each saddle has a negative curvature in DFT, and was followed down on both sides. A lower path, or another reaction altogether, may exist. Any barrier between the gas and the path's start wasn't searched for in DFT.", "zero_point_terms": "They are harmonic, from the vibrations of 18 atoms at and around the reacting bonds, with all the others held. Each is for r²SCAN+rVV10's own states, and needn't suit a method whose value is between others.", "warnings": "The optimiser's points go through the program's interface for dynamics, which can warn of a trajectory's energy whenever the search jumps to an unrelated structure. A real change of electronic state at a given structure shows against its single point, and is then listed as a doubt."}, "known_errors": ["This sort of step missed our check against measurements. Against 4 measured apparent activation energies, of silanes with silica's OH and of water with Al–CH₃, with zero-point terms added, r²SCAN+rVV10 was off by 0.27 eV on average (31% of their mean size), and too low in 2. On the same structures the error was 0.26 eV (30%) in HSE06-D3(BJ), 0.28 eV (33%) in rev-vdW-DF2, 0.48 eV (56%) in RPBE. Of 5 differences over 0.3 eV between those cases, r²SCAN+rVV10 had the right sign in 3, and was off by 0.45 eV (55%) on average. One reference was measured in supercritical CO₂, and one is our slope through two measured rates. No barrier of a metal precursor, or on a nitride, was checked. As a rough test of energies, one molecule's ligand exchanges in r²SCAN+rVV10 released this share of a whole cycle's measured heat, which includes the film's condensation: 72% for Al₂O₃.", "In 97 random steps of this kind, searched with one potential, a second search with twice the tries found a path more than 0.1 eV lower, or one with no barrier, in 16, where barriers averaged 0.9 eV. Three slower ones hadn't ended, and neither search can find a mechanism that wasn't among its routes.", "On our structures, mostly of non-metals, VASP's single points repeated 133 of r²SCAN+rVV10's barriers to 0.008 eV on average (1% of their mean size), and 159 reaction energies to 0.012 eV (1%). A finer k-mesh moved such values by under 0.01 eV on average (under 1%), and by 0.17 eV at most.", "Energies are electronic ones, extrapolated to no smearing, with no zero-point, thermal or entropy terms and no spin–orbit coupling. They hold for this slab and coverage, and the slab's size wasn't varied for this case."], "doubts": ["Some of these results are doubtful; see the notes after them."], "reacting_bonds": {"site_and_mechanism": "at the grafted Ga, with the molecule's proton passed on by an OH bonded to one Ga and one Hf", "bonds_to_form": ["Ga126–O141", "H142–O121", "H118–C135"], "bonds_to_break": ["O141–H142", "O121–H118", "Ga126–C135"]}, "outcome": "One saddle was found on the path.", "values": [{"quantity": "barrier, for a later part of the step", "definition": "The energy of the saddle less that of the adsorbed complex. The path itself starts 0.35 eV above the latter, and no barrier between those two was calculated.", "eV": {"r²SCAN+rVV10": 1.35, "HSE06-D3(BJ)": 1.39, "rev-vdW-DF2": 1.25, "RPBE": 0.94, "ωB97M-V": 1.55}, "agreement": "The slab's 4 methods with dispersion span 0.30 eV, or 22% of r²SCAN+rVV10's value.", "zero_point_term_to_add_eV": {"r²SCAN+rVV10": -0.12}}, {"quantity": "saddle's energy from the gas, for a later part of the step", "definition": "The energy of the saddle less that of the reactants apart. It's negative where the saddle lies below the gas's level.", "eV": {"r²SCAN+rVV10": -0.09, "HSE06-D3(BJ)": 0.06, "rev-vdW-DF2": 0.0, "RPBE": 0.29, "ωB97M-V": 0.14}, "agreement": "The slab's 4 methods with dispersion disagree on the sign, and span 0.23 eV. RPBE, without dispersion, has the opposite sign to r²SCAN+rVV10.", "zero_point_term_to_add_eV": {"r²SCAN+rVV10": 0.0}}, {"quantity": "reverse barrier, for a part of the step", "definition": "The energy of the saddle less that of the path's end.", "eV": {"r²SCAN+rVV10": 1.93, "HSE06-D3(BJ)": 1.95, "rev-vdW-DF2": 1.83, "RPBE": 1.86, "ωB97M-V": 2.11}, "agreement": "The slab's 4 methods with dispersion span 0.28 eV, or 15% of r²SCAN+rVV10's value.", "zero_point_term_to_add_eV": {"r²SCAN+rVV10": -0.13}}, {"quantity": "adsorption energy", "definition": "The energy of the adsorbed complex less that of the reactants apart. It's negative where the gas binds, before it reacts. Only places near the reacting sites were searched.", "eV": {"r²SCAN+rVV10": -1.44, "HSE06-D3(BJ)": -1.33, "rev-vdW-DF2": -1.25, "RPBE": -0.66, "ωB97M-V": -1.41}, "agreement": "The slab's 4 methods with dispersion agree on the sign, and span 0.19 eV, or 13% of r²SCAN+rVV10's value. RPBE, without dispersion, has the same sign as r²SCAN+rVV10.", "zero_point_term_to_add_eV": {"r²SCAN+rVV10": 0.12}}, {"quantity": "reaction energy", "definition": "The energy of the products apart less that of the reactants apart. It's negative where the step releases energy. The surface after was relaxed from this path's end, and may not be in its lowest form.", "eV": {"r²SCAN+rVV10": -1.64, "HSE06-D3(BJ)": -1.5, "rev-vdW-DF2": -1.55, "RPBE": -1.85, "ωB97M-V": -1.57}, "agreement": "The slab's 4 methods with dispersion agree on the sign, and span 0.14 eV, or 9% of r²SCAN+rVV10's value. RPBE, without dispersion, has the same sign as r²SCAN+rVV10.", "zero_point_term_to_add_eV": {"r²SCAN+rVV10": 0.09}}, {"quantity": "reaction energy before anything leaves", "definition": "The energy of the path's end less that of the reactants apart.", "eV": {"r²SCAN+rVV10": -2.02, "HSE06-D3(BJ)": -1.89, "rev-vdW-DF2": -1.82, "RPBE": -1.58, "ωB97M-V": -1.97}, "agreement": "The slab's 4 methods with dispersion agree on the sign, and span 0.20 eV, or 10% of r²SCAN+rVV10's value. RPBE, without dispersion, has the same sign as r²SCAN+rVV10.", "zero_point_term_to_add_eV": {"r²SCAN+rVV10": 0.13}}, {"quantity": "desorption energy of what leaves", "definition": "The energy of the products apart less that of the path's end. It includes the surface's relaxation afterwards, and no barrier to it was searched for.", "eV": {"r²SCAN+rVV10": 0.38, "HSE06-D3(BJ)": 0.39, "rev-vdW-DF2": 0.27, "RPBE": -0.27, "ωB97M-V": 0.4}, "agreement": "The slab's 4 methods with dispersion agree on the sign, and span 0.13 eV, or 34% of r²SCAN+rVV10's value. RPBE, without dispersion, has the opposite sign to r²SCAN+rVV10.", "zero_point_term_to_add_eV": {"r²SCAN+rVV10": -0.04}}], "notes": ["A separate search over sites and conformers found no product of this equation alone that lies more than 0.05 eV below this path's.", "No rate is given, since the barrier or the vibrations that were calculated don't support one."], "states": {"about": "All of these are r²SCAN+rVV10's, unless a key names another method. An atom's number is its place in the cell, and a bonded neighbour is any atom within about 1.3 times the sum of the covalent radii, which at a saddle can be a mere contact. Energies count from the surface before the step, with any arriving gas far away. An imaginary wavenumber is from DFT's curvature along a direction that the optimiser's model gave, so its size is a lower limit. Stiff vibrations are the harmonic ones above 1300 cm⁻¹, of the atoms around the reacting bonds alone. A slab's gap and edges are those of the whole thin slab at its k-points, surface states and underside included, so they aren't the material's own. Where a molecule has no bound empty level, its LUMO is a state of its box. The dipole is the whole cell's, and is positive where its positive end is on top.", "in_order": [{"state": "the surface before the step", "is": "a minimum", "lengths_Å": {"H118–C135": 3.0, "O121–H118": 0.97, "Ga126–C135": 1.96}, "bonded_neighbours_Å": {"H118": "O121 0.97", "O121": "H118 0.97, Ga126 1.97, Hf97 2.13", "Ga126": "O115 1.91, O121 1.97, C135 1.96, C128 1.99", "C135": "H140 1.09, H139 1.10, C134 1.53, Ga126 1.96"}, "bader_charges_e": {"H118": 0.59, "O121": -1.28, "Ga126": 1.54, "C135": -0.34}, "gap_eV": {"r²SCAN+rVV10": 4.12, "HSE06-D3(BJ)": 5.07}, "band_edges_from_the_vacuum_eV": {"r²SCAN+rVV10": {"highest_filled": -6.07, "lowest_empty": -1.95}, "HSE06-D3(BJ)": {"highest_filled": -6.63, "lowest_empty": -1.57}}, "dipole_e_Å": 0.15}, {"state": "the arriving gas", "is": "a molecule of H₂O", "lengths_Å": {"O141–H142": 0.96}, "stiff_vibrations_per_cm": [1642, 3811, 3913], "bonded_neighbours_Å": {"O141": "H142 0.96, H143 0.96", "H142": "O141 0.96"}, "bader_charges_e": {"O141": -1.13, "H142": 0.57}, "homo_lumo_gap_eV": {"r²SCAN+rVV10": 7.22, "HSE06-D3(BJ)": 7.97}}, {"state": "the adsorbed complex", "is": "a minimum off the path, the lowest that was found with the gas whole, which may lie at another site", "energy_eV": -1.44, "lengths_Å": {"O141–H142": 1.01, "O141–Hf102": 2.28, "H142–O122": 1.65}, "bonded_neighbours_Å": {"Hf102": "O81 2.05, O104 2.12, O114 2.13, O96 2.15, O110 2.16, O90 2.24, O141 2.28", "O122": "H124 0.96, Hf98 2.09", "O141": "H143 0.97, H142 1.01, Hf102 2.28", "H142": "O141 1.01"}, "bader_charges_e": {"Hf102": 2.73, "O122": -1.27, "O141": -1.24, "H142": 0.65, "sum over the atoms from the gas": 0.01}, "gap_eV": {"r²SCAN+rVV10": 4.22, "HSE06-D3(BJ)": 5.17}, "dipole_e_Å": 0.23, "other_bonds_since_the_reactants": "Hf102–O141 formed"}, {"state": "the path's start", "is": "a minimum", "energy_eV": -1.09, "lengths_Å": {"Ga126–O141": 1.99, "H142–O121": 0.96, "H118–C135": 2.93, "O141–H142": 4.64, "O121–H118": 1.03, "Ga126–C135": 1.98}, "other_bonds_since_the_reactants": "Hf108–O141 formed, and O121–Ga126 parted"}, {"state": "the saddle", "is": "a saddle", "energy_eV": -0.09, "lengths_Å": {"Ga126–O141": 1.92, "H142–O121": 0.96, "H118–C135": 1.34, "O141–H142": 4.85, "O121–H118": 1.29, "Ga126–C135": 2.24}, "angles_deg": {"H142–O141–Ga126": 38, "C135–Ga126–O141": 91, "O141–H142–O121": 36, "H118–O121–H142": 111, "O121–H118–C135": 155, "Ga126–C135–H118": 67}, "imaginary_wavenumber_per_cm": 992, "bonded_neighbours_Å": {"H118": "C135 1.34", "O121": "H142 0.96, Hf97 2.11", "Ga126": "O115 1.83, O141 1.92, C128 1.95, C135 2.24", "C135": "H140 1.09, H139 1.10, H118 1.34, C134 1.53, Ga126 2.24", "O141": "H143 0.96, Ga126 1.92, Hf108 2.19", "H142": "O121 0.96"}, "bader_charges_e": {"H118": 0.42, "O121": -1.24, "Ga126": 1.62, "C135": -0.39, "O141": -1.27, "H142": 0.59}, "gap_eV": {"r²SCAN+rVV10": 4.76, "HSE06-D3(BJ)": 5.75}, "dipole_e_Å": 0.57, "other_bonds_since_the_reactants": "Hf108–O141 formed, and O121–Ga126 parted"}, {"state": "the path's end", "is": "a minimum", "energy_eV": -2.02, "lengths_Å": {"Ga126–O141": 1.91, "H142–O121": 0.97, "H118–C135": 1.09, "O141–H142": 3.94, "O121–H118": 3.48, "Ga126–C135": 3.75}, "bonded_neighbours_Å": {"H118": "C135 1.09", "O121": "H142 0.97, Ga126 1.93, Hf97 2.20", "Ga126": "O115 1.83, O141 1.91, O121 1.93, C128 1.94", "C135": "H140 1.09, H139 1.09, H118 1.09, C134 1.52", "O141": "H143 0.96, Ga126 1.91, Hf108 2.20", "H142": "O121 0.97"}, "bader_charges_e": {"H118": -0.03, "O121": -1.27, "Ga126": 1.72, "C135": 0.05, "O141": -1.28, "H142": 0.59}, "gap_eV": {"r²SCAN+rVV10": 4.84, "HSE06-D3(BJ)": 5.93}, "dipole_e_Å": 0.39, "other_bonds_since_the_reactants": "Hf108–O141 formed"}, {"state": "the surface after the step", "is": "a minimum", "lengths_Å": {"Ga126–O141": 1.91, "H142–O121": 0.97, "O141–H142": 3.92}, "stiff_vibrations_per_cm": [1449, 3029, 3070, 3764, 3823], "bonded_neighbours_Å": {"O121": "H142 0.97, Ga126 1.93, Hf97 2.20", "Ga126": "O115 1.83, O141 1.91, O121 1.93, C128 1.94", "O141": "H143 0.96, Ga126 1.91, Hf108 2.20", "H142": "O121 0.97"}, "bader_charges_e": {"O121": -1.27, "Ga126": 1.72, "O141": -1.28, "H142": 0.59}, "gap_eV": {"r²SCAN+rVV10": 4.85, "HSE06-D3(BJ)": 5.93}, "band_edges_from_the_vacuum_eV": {"r²SCAN+rVV10": {"highest_filled": -6.56, "lowest_empty": -1.71}, "HSE06-D3(BJ)": {"highest_filled": -7.29, "lowest_empty": -1.36}}, "dipole_e_Å": 0.33, "other_bonds_since_the_reactants": "Hf108–O141 formed"}, {"state": "the leaving gas", "is": "a molecule of C₂H₆", "lengths_Å": {"H118–C135": 1.09}, "bonded_neighbours_Å": {"H118": "C135 1.09", "C135": "H139 1.09, H140 1.09, H118 1.09, C134 1.52"}, "bader_charges_e": {"H118": -0.02, "C135": 0.06}, "homo_lumo_gap_eV": {"r²SCAN+rVV10": 8.37, "HSE06-D3(BJ)": 8.77}}]}, "structures": {"about": "Positions in Å of the reacting groups and the atoms that hold them, with the vacuum along +z. The slab is periodic in its plane, so two bonded atoms may be printed a cell apart. The minima and saddles are r²SCAN+rVV10's.", "the path's start": "Hf97 8.25 9.29 14.70; Hf108 4.96 7.18 15.15; O115 6.73 6.29 16.13; H118 7.50 7.56 16.61; O121 7.99 8.45 16.75; Ga126 5.89 5.73 17.80; C128 5.17 3.89 17.86; C134 6.18 8.03 19.63; C135 6.78 6.66 19.30; H136 6.23 8.71 18.77; H137 5.13 7.95 19.92; H138 6.70 8.52 20.46; H139 6.72 6.01 20.18; H140 7.84 6.76 19.07; O141 4.41 6.93 17.20; H142 8.85 8.27 17.15; H143 4.28 7.75 17.69", "the saddle": "Hf97 8.25 9.29 14.76; Hf108 4.98 7.16 15.14; O115 6.76 6.35 16.08; H118 7.35 8.57 17.73; O121 8.20 8.98 16.85; Ga126 6.39 6.68 17.84; C128 6.78 5.32 19.19; C134 5.86 9.99 18.42; C135 6.57 8.69 18.82; H136 6.54 10.64 17.86; H137 4.99 9.79 17.78; H138 5.51 10.54 19.29; H139 5.88 8.10 19.44; H140 7.41 8.89 19.49; O141 4.59 7.07 17.29; H142 9.11 8.83 17.14; H143 4.16 7.87 17.61", "the path's end": "Hf97 8.24 9.29 14.74; Hf108 5.00 7.14 15.18; O115 6.78 6.26 16.02; H118 5.78 9.23 19.51; O121 7.99 8.77 16.86; Ga126 7.02 7.25 17.55; C128 7.72 6.48 19.18; C134 5.52 10.88 18.10; C135 5.96 10.31 19.44; H136 6.13 10.45 17.30; H137 4.46 10.67 17.91; H138 5.66 11.96 18.05; H139 5.42 10.78 20.27; H140 7.03 10.48 19.60; O141 5.14 7.56 17.34; H142 8.87 8.80 17.25; H143 4.71 8.39 17.56"}, "notes_on_the_results": {"doubts": ["At the path's start O141–H142 parted already. No saddle was located for that, and one may lie higher.", "In the adsorbed complex, from which the barrier counts, the gas is bonded to Hf102 and not to the reacting site. By the saddle that hold has given way to Hf108–O141, and the value includes that change."]}, "run_times": ["search for the lowest product with the learned potential PET-MAD and D3(BJ), 2 runs (143 to 148 atoms): 552 to 718 s each on 16 vCPUs (AMD EPYC).", "first guesses at the step's saddles with the learned potential PET-MAD and D3(BJ), 2 runs (143 to 148 atoms): 565 to 646 s each on 16 vCPUs (AMD EPYC).", "relaxations with a learned potential, and not DFT, 3 runs (135 to 143 atoms): 43 to 54 s each on one shared H100.", "checks of the proposed structures with the learned potential PET-MAD and D3(BJ), 3 runs (143 to 148 atoms): 50 to 398 s each on 8 vCPUs (AMD EPYC).", "r²SCAN+rVV10 relaxation in our DFT code, with the learned potential PET-MAD choosing the steps, 16 runs (126 to 143 atoms): 44 to 327 s each on 16 vCPUs (AMD EPYC, Intel Xeon).", "r²SCAN+rVV10 single point in our DFT code, with a search for lower electronic states, 19 runs (126 to 143 atoms): 99 to 466 s each on 16 vCPUs (AMD EPYC, Intel Xeon).", "r²SCAN+rVV10 relaxation of a molecule in our DFT code, with the learned potential PET-MAD choosing the steps, 4 runs (3 to 22 atoms): 12 to 37 s each on 8 vCPUs (AMD EPYC).", "r²SCAN+rVV10 single point of a molecule in our DFT code, with a search for lower electronic states, 4 runs (3 to 22 atoms): 15 to 35 s each on 8 vCPUs (AMD EPYC).", "search for the step's paths with the learned potential PET-MAD and D3(BJ) (143 atoms): 8,505 s on 16 vCPUs (AMD EPYC).", "searches for saddles and their ends with a learned potential, and not DFT, 3 runs (143 atoms): 45 to 490 s each on one shared H100.", "turning groups about their bonds, with no energies: 3 s on 4 vCPUs (AMD EPYC).", "r²SCAN+rVV10 search for saddles and their ends in our DFT code, with the learned potential PET-MAD choosing the steps (143 atoms): 2,052 s on 16 vCPUs (AMD EPYC).", "rev-vdW-DF2 single point of a molecule in our DFT code, with a search for lower electronic states, 2 runs (3 to 8 atoms): 11 to 23 s each on 8 vCPUs (AMD EPYC).", "RPBE single point of a molecule in our DFT code, with a search for lower electronic states, 2 runs (3 to 8 atoms): 6 to 15 s each on 8 vCPUs (AMD EPYC).", "HSE06-D3(BJ) single point of a molecule in our DFT code, with a search for lower electronic states, 2 runs (3 to 8 atoms): 12 to 26 s each on 8 vCPUs (AMD EPYC).", "ωB97M-V single point of a molecule in our DFT code, with a search for lower electronic states, 2 runs (3 to 8 atoms): 34 to 66 s each on 8 vCPUs (AMD EPYC).", "rev-vdW-DF2 single point in our DFT code, with a search for lower electronic states (140 atoms): 125 s on 16 vCPUs (Intel Xeon).", "RPBE single point in our DFT code, with a search for lower electronic states (140 atoms): 66 s on 16 vCPUs (Intel Xeon).", "HSE06-D3(BJ) single point in our DFT code, with a search for lower electronic states (140 atoms): 29 s on one H100.", "ωB97M-V single point in our DFT code, with a search for lower electronic states (140 atoms): 1,706 s on 16 vCPUs (AMD EPYC).", "rev-vdW-DF2 single points on 4 structures in our DFT code, with a search for lower electronic states (143 atoms): 501 s on 16 vCPUs (Intel Xeon).", "RPBE single points on 4 structures in our DFT code, with a search for lower electronic states (143 atoms): 671 s on 16 vCPUs (Intel Xeon).", "HSE06-D3(BJ) single points on 4 structures in our DFT code, with a search for lower electronic states (143 atoms): 124 s on one H100.", "ωB97M-V single points on 4 structures in our DFT code, with a search for lower electronic states (143 atoms): 9,657 s on 16 vCPUs (AMD EPYC).", "r²SCAN+rVV10 force constants by finite differences in our DFT code, 5 runs (135 to 143 atoms): 1,285 to 3,602 s each on 16 vCPUs (AMD EPYC, Intel Xeon).", "r²SCAN+rVV10 force constants by finite differences in our DFT code, 2 runs (3 to 8 atoms): 35 to 185 s each on 8 vCPUs (AMD EPYC)."]}